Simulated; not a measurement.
{"formula": "Cs2UO2Br4", "space_group": "P2_1/c", "property": "electric field gradients and quadrupole couplings", "method": {"name": "r²SCAN+rVV10", "program": "dft", "known_error": "In our tests on 74 crystals, 83 quadrupole couplings of various elements lay typically 10% from the measured ones, and within 25% four times in five, though small ones can be far off."}, "notes": ["The gradients are for atoms at rest. Vzz is the tensor's principal value of largest size. A coupling is the size of eQVzz/h, for the isotope's tabulated quadrupole moment Q (Stone, IAEA, INDC(NDS)-0833, 2021). A site's number counts its element's sites in the structure's order. The gradients are calculated with harder PAW data than usual, which can change the gradients at elements other than U by about a tenth.", "Spin–orbit coupling is left out, which can move the gradients at and beside U. In our tests it moved some heavy elements' by next to nothing, and Bi's in Bi₂Se₃ by over half.", "The remaining notes are on the crystal's structure and ground state.", "Where empty 5f levels set the gap, that in r²SCAN+rVV10 can be far narrower than a hybrid functional's, and we haven't tested it against measurement.", "With spin–orbit coupling a gap in r²SCAN+rVV10 is usually too narrow, so it needn't be nearer the real one than the gap without."], "caution": "Some of these results are doubtful; see the notes after them.", "values": {"sites": {"Cs": {"Vzz_1e21_V_per_m2": 1.59, "asymmetry": 0.74, "isotope": "133Cs", "quadrupole_coupling_size_MHz": 0.131, "highest_NQR_line_MHz": 0.027}, "U": {"Vzz_1e21_V_per_m2": 65.6, "asymmetry": 0.03, "Vzz_axis": "towards a neighbouring O"}, "O": {"Vzz_1e21_V_per_m2": -0.31, "asymmetry": 0.3, "isotope": "17O", "quadrupole_coupling_size_MHz": 0.192, "highest_NQR_line_MHz": 0.057}, "Br1": {"Vzz_1e21_V_per_m2": 11.0, "asymmetry": 0.63, "isotope": "79Br", "quadrupole_coupling_size_MHz": 82.1, "highest_NQR_line_MHz": 43.7}, "Br2": {"Vzz_1e21_V_per_m2": 12.0, "asymmetry": 0.97, "isotope": "79Br", "quadrupole_coupling_size_MHz": 89.8, "highest_NQR_line_MHz": 51.5}}}, "structure": {"cell": {"a": 6.372, "b": 9.681, "c": 9.863, "beta": 104.24}, "sites": [["Cs", "4e", 0.3258, 0.1186, 0.6628], ["U", "2a", 0, 0, 0], ["O", "4e", 0.2134, 0.1001, 0.963], ["Br", "4e", 0.1571, 0.0602, 0.2868], ["Br", "4e", 0.2576, 0.7404, 0.528]], "relaxed_in": "r²SCAN+rVV10", "starting_structure": "a calculated one from the Alexandria database"}, "ground_state": {"method": "r²SCAN+rVV10", "program": "dft", "energy_above_hull_meV_per_atom": 0, "magnetic_order": "none"}, "notes_on_the_results": {"notes": ["Among the atoms of U, Vzz lies along 2 different directions.", "Where the asymmetry is near 1, Vzz's sign and axis say little.", "The remaining notes are on the crystal's structure and ground state.", "The crystal's relaxation moved far from the starting structure."]}, "run_times": {"this_property": ["r²SCAN+rVV10 single point with electric field gradients (18 atoms, 60 k-points, 800 eV cutoff): 1.9 min on 16 vCPUs (Intel Xeon)."]}}